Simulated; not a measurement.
{"formula": "W3Mn8Al", "space_group": "P3m1", "property": "altermagnetism and spin splitting", "method": {"name": "r²SCAN", "program": "dft", "known_error": "Its classing of a given order agreed with a second analysis for all 137 antiferromagnets in our tests, so it is as sure as the calculated order and structure."}, "notes": ["The values leave out spin–orbit coupling.", "The remaining notes are on the crystal's structure and ground state.", "A non-collinear magnetic order, of which none was calculated, may be lower.", "r²SCAN can give a metal moments that are too large, or that the real one lacks, and can choose the wrong order."], "caution": "The crystal's structure or ground state is in some doubt; see the notes after the results.", "values": {"is_altermagnet": false, "largest_spin_moment_within_a_sphere_μB": 2.62}, "structure": {"cell": {"a": 4.841, "c": 7.777}, "sites": [["W", "1a", 0, 0, 0], ["W", "1a", 0, 0, 0.3548], ["W", "1b", "1/3", "2/3", 0.4871], ["Mn", "1c", "2/3", "1/3", 0.4195], ["Mn", "1c", "2/3", "1/3", 0.9197], ["Mn", "3d", 0.4941, 0.5059, 0.1705], ["Mn", "3d", 0.8397, 0.1603, 0.6728], ["Al", "1b", "1/3", "2/3", 0.8545]], "relaxed_in": "r²SCAN", "starting_structure": "a calculated one, made by putting other elements into a structure from the Materials Project or the Crystallography Open Database and relaxing it with the learned potential PET-OMat"}, "ground_state": {"method": "r²SCAN", "program": "dft", "energy_above_hull_meV_per_atom": 126, "magnetic_order": "antiferromagnetic"}, "notes_on_the_results": {"notes": ["In the calculated order, spins are opposed in 2/3 of the Mn4–Mn4 pairs at 2.33 Å and in 2/3 of the Mn3–Mn3 pairs at 2.34 Å. An element's sites are numbered as they come in the structure. The real crystal's pattern can be another.", "It isn't an altermagnet, since a translation takes one spin's atoms to the other's, which makes the two spins' bands the same at every k-point. None of the orders that were searched is one.", "The remaining notes are on the crystal's structure and ground state.", "In its magnetic order, a distortion strains the crystal by up to 0.7% and shifts atoms by up to 0.07 Å, which is averaged out in the structure that is given."]}}